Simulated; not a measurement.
{"material": "amorphous Ta₀.₉Al₀.₁O₂.₀₆N₀.₂₃ on GaN", "family": "amorphous insulators on GaN and silicon carbide", "design": {"channel": "GaN", "host": "Ta", "guest": "Al", "share": 0.1, "nitrogen": 0.1}, "what": "band alignment of amorphous Ta₀.₉Al₀.₁O₂.₀₆N₀.₂₃ on GaN(0001)", "method": "The line-up is the mean of 10 stacks in r²SCAN, and the insulator's edges are the median of 6 vibrating cells in dielectric-dependent PBE0. All were quenched with the learned potential PET-MAD. The channel's edges are HSE06's, with spin–orbit coupling. The code is our DFT code, but for the channel's lattice and spin–orbit shift and the permittivity, which are VASP's. The interfaces are abrupt, with no interlayer. A stack has a gap if r²SCAN gives it over 0.3 eV at its one k-point. The others are averaged in, and the barriers are unsound if they are the majority. The optical permittivity is from r²SCAN in VASP.", "check_against_measurements": {"summary": "Barriers for holes were compared with 18 photoemission values from three groups, mostly of simple oxides on GaN. A change of insulator within one group's values was 0.63 eV off, against 1.03 eV for predicting no change, but among the metal oxides alone it was hardly better than predicting no change. Barriers for electrons failed the same check (1.6 eV off, no better than no change), and oxynitrides, the interface's own dipole and the other properties are unchecked.", "properties": {"barrier for holes": {"bar": "missed, with an error in a change of 0.63 eV, where 0.5 was allowed and predicting no change gives 1.03", "least_change_taken_as_resolved": "0.65 eV"}}, "failed": {"barrier for electrons": "an error in a change of 1.63 eV, against a bar of 0.50 and 1.60 for predicting no change"}}, "known_limit": "Against 12 measured cases on GaN and SiC, ten of this method's conduction edges were within about 0.8 eV, as often high as low. MgO's was about 3 eV too low, and that of an oxide of Al and Ti 1.5 eV too high. So a change in the barrier for electrons between insulators was no better than predicting none.", "caveats": ["By our own rule, a cell is partly crystallised if its cations' strongest Bragg peak is over half a perfect crystal's. Glassy ones have 0.15 to 0.4 of it, and some lie between.", "The hybrid's gaps of these glasses can miss those of real films by about 2 eV either way. Silica's is 9.9 eV against a measured 8.9 (Afanas'ev and Stesmans, 2000), and MgO's barriers on GaN are 2.3 eV for holes and 0.1 for electrons, against a measured 1.2 and 2.8 (Supardan and colleagues, 2019)."], "against_photoemission": "This very pair wasn't compared. In the check's Ta₂O₅ on GaN, the insulator's conduction edge over the channel's valence edge is 0.78 eV above one group's measured value, and the barrier for holes is 0.44 eV above one group's measured value. Nitrogen moves the valence edge, and this design may miss by another amount.", "percent_of_stacks_with_a_gap": 100.0, "channel_gap_ev": 3.154, "values": {"electron_barrier_ev": 1.093, "hole_barrier_ev": 0.716, "insulator_gap_ev": 4.963, "density_g_cm3": 6.798, "optical_permittivity": 4.043}, "standard_errors_of_sampling": {"electron_barrier_ev": 0.061, "hole_barrier_ev": 0.132, "insulator_gap_ev": 0.114, "density_g_cm3": 0.094, "optical_permittivity": 0.081}, "partly_crystallised_but_counted_with_the_rest": {"stacks": "0 of 10", "cells_of_the_glass": "0 of 6"}, "definitions": "The barrier for holes is the channel's valence edge less the insulator's, and that for electrons is the insulator's conduction edge less the channel's. By our own rule, the glass's valence edge passes over one filled level for every 20 anions, which in oxides usually puts it 0.2 to 0.7 eV under the highest, and with nitrogen can put it further. Its conduction edge passes over up to as many empty levels that are spread over fewer than ten atoms.", "run_times": ["r²SCAN and HSE06 on the channel's crystal in our DFT code (4 atoms): 11 s on 16 vCPUs (Intel Xeon).", "melt, quench and vibrations of the glass with PET-MAD, 6 runs (102 atoms): 1,990 to 2,367 s each on 4 vCPUs (AMD EPYC).", "r²SCAN relaxation of the glass in our DFT code, 6 runs (102 atoms): 331 to 698 s each on 16 vCPUs (Intel Xeon).", "levels of the glass in our DFT code, once with HSE06 and twice with dielectric-dependent PBE0, 6 runs (102 atoms): 320 to 874 s each on 16 vCPUs (Intel Xeon).", "melt and quench of the insulator on the channel with PET-MAD, 10 runs (282 atoms): 1,051 to 4,393 s each on 16 vCPUs (AMD EPYC, Intel Xeon).", "r²SCAN relaxation of the stack in our DFT code, 10 runs (372 atoms): 509 to 1,894 s each on 16 vCPUs (Intel Xeon)."]}